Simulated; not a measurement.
{"formula": "Cu4SiP8", "space_group": "I4_1/a", "property": "point defect", "of": {"defect": "P vacancy", "site": ["P", "16f", 0.1536, 0.4776, 0.1041]}, "method": {"name": "r²SCAN supercell at one k-point, searched from several starting structures in PBEsol, corrected for its size, and set against HSE06's band edges", "program": "VASP 6.6.1, with our DFT code for the band edges and the permittivity, and pydefect 0.10.1 for the correction", "known_error": "This sort of defect wasn't checked systematically, but donors' levels deeper than 0.1 eV were 0.4 eV from measured ones on average, and anion vacancies' 0.6 eV; formation energies were 0.5 eV off for Schottky and Frenkel pairs, nearly all in halides, and a like calculation of neutral oxygen vacancies was 0.8 eV off."}, "notes": ["The remaining notes are on the crystal's structure and ground state.", "The gap in r²SCAN is typically 20 to 30% too narrow, by our tests."], "caution": "Some of these results are doubtful; see the notes after them.", "structure": {"origin_choice": 2, "cell": {"a": 12.182, "c": 5.7}, "sites": [["Cu", "16f", 0.0121, 0.0481, 0.6893], ["Si", "4a", 0, 0.25, 0.125], ["P", "16f", 0.0886, 0.1356, 0.3715], ["P", "16f", 0.1536, 0.4776, 0.1041]], "relaxed_in": "r²SCAN", "starting_structure": "a calculated one from the Materials Project"}, "values": {"host_band_gap_eV": 1.92, "stable_charges": [0, -1, -2, -3], "further_charges_may_be_stable": true, "transition_levels": [{"charges": "0/-1", "above_valence_band_eV": 0.3, "below_conduction_band_eV": 1.62, "kind": "probably a shallow acceptor"}, {"charges": "-1/-2", "above_valence_band_eV": 1.35, "below_conduction_band_eV": 0.57}, {"charges": "-2/-3", "above_valence_band_eV": 1.7, "below_conduction_band_eV": 0.22}], "formation_energy_with_fermi_level_at_valence_band_top_eV": {"0": 2.54, "-1": 2.85, "-2": 4.2, "-3": 5.9}, "formation_energy_with_fermi_level_in_mid_gap_eV": 1.88, "growth_for_these_energies": {"favours_the_defect": "most", "chemical_potentials_from_elements_at_0_K_eV": {"P": -0.22}, "in_equilibrium_with": ["the phases into which the crystal would decompose, in its place", "solid Cu₂P from Alexandria", "solid CuP₂ from the Materials Project"]}, "unpaired_electrons": {"0": 1, "-1": 0, "-2": 1, "-3": 0}, "capture_of_a_carrier": {"charge_before": -2, "captures": "hole", "zero_phonon_line_eV": 1.35, "relaxation_energy_eV": 0.2, "mean_phonon_energy_meV": 22, "huang_rhys_factor": 9.4, "classical_barrier_to_nonradiative_capture_eV": 1.61, "emission_peak_if_radiative_eV": 1.15, "emission_width_at_300_K_eV": 0.25}}, "ground_state": {"method": "r²SCAN", "program": "our DFT code", "energy_above_hull_meV_per_atom": 8, "magnetic_order": "none"}, "notes_on_the_results": {"notes": ["Charges from +3 to −3 were calculated, in a supercell of 78 atoms whose images lie 12.1 Å apart. There, at one mean-value k-point, away from Γ, VASP relaxed 23 defect structures with PBEsol, and then, with r²SCAN, the best at each charge that the defect held. A relaxation stops, often at its first step in the second functional, once it is predicted to gain under 4 meV more in the first or 8 meV in the second, and that gain is counted. One that runs out of steps may have up to 50 meV left. The size correction (after Kumagai and Oba) uses a static permittivity of 15.1 to 15.5 by axis. Of two sites it is on the one that is lowest at a charge of +1, by 0.26 eV in PBEsol. Its other charges were started only there, and on another site its levels may differ.", "Aligned by the mean electrostatic potential, HSE06's valence-band top lies 0.41 eV below r²SCAN's, and its conduction-band bottom 0.08 eV above r²SCAN's, whose gap is 1.43 eV with the supercell's settings. Unless it is said below, a deep level stays put while those edges move, so its depth changes by that edge's shift.", "At a charge of 0 the hole has a wide orbital made of the band's own states, so that hole's energy is counted from the valence-band top, and moves with it from r²SCAN to HSE06.", "At a charge of 0, with one unpaired electron, its 3 nearest P (at first 2.18 to 2.22 Å away) move by up to 0.5 Å inwards, and its nearest Cu (at first 2.26 Å away) moves about 0.55 Å outwards, and two P have formed a bond of 2.50 Å. At a charge of −1, its 3 nearest P (at first 2.18 to 2.22 Å away) move by 0.2 to 0.5 Å inwards, and its nearest Cu (at first 2.26 Å away) moves about 0.55 Å outwards, and two P have formed a bond of 2.49 Å. At a charge of −2, with one unpaired electron and 51% of the atoms' spin on two P, its 3 nearest P (at first 2.18 to 2.22 Å away) move about 0.2 Å inwards, and its nearest Cu (at first 2.26 Å away) moves about 0.5 Å outwards. At a charge of −3, its 3 nearest P (at first 2.18 to 2.22 Å away) move about 0.2 Å inwards, and its nearest Cu (at first 2.26 Å away) moves about 0.5 Å outwards.", "These energies put the crystal 8 meV per atom above its competing phases of other formulas, which is within the functional's error, so it is taken as level with them, which narrows the chemical potentials' range or fixes them.", "At a charge of −2 the defect can capture a hole from the valence-band top, which frees 1.35 eV. The atoms then move, by 4.0 amu^½ Å in mass-weighted distance, and give 0.20 eV to phonons, so the emission peaks at 1.15 eV. Of that relaxation, 0.02 eV is the correction for the cell's size, mostly for the ions' polarisation beyond it. The motion and its forces are only those within the cell. By the forces that set off that motion, the phonons' mean energy is 22 meV, and so the Huang–Rhys factor is 9.4. That makes the band 0.16 eV wide at half its height in the cold, and 0.25 eV at 300 K. The two states' parabolas cross 1.6 eV up, which is the classical barrier to capture without light. Any error in HSE06's gap passes into these energies. Stiff modes rule the phonons' mean energy, so the Huang–Rhys factor is a lower bound. In our tests in GaN, this method's emission peaks were 0.15 to 0.9 eV too low.", "That near the conduction-band bottom, and at so high a charge, (−2/−3) may not lie in the gap at all, given the error of the correction for the cell's size.", "The charge +1 would be stable if its energy weren't taken to move with the valence-band top from r²SCAN to HSE06. In our runs HSE06 gave about two thirds of such defects a positive charge, so any level near that band may be wrong, and +1 may be stable.", "With the Fermi level at the valence-band top, the formation energy is 2.64 eV at a charge of +1. By these runs that charge is never stable, and in a larger cell the defect may not keep it.", "The level (0/−1) is probably shallow, since nearly all of its depth is the correction for the cell's size. The size correction reaches 1.5 eV, so the energy at a charge of −3 is less sure."]}, "run_times": {"this_property": ["Our DFT code, r²SCAN single point (26 atoms, 24 k-points): 16 s on 4 vCPUs (AMD EPYC).", "Our DFT code, HSE06 single point with band energies (26 atoms, 45 k-points, bands at 4 k-points): 5.0 min on 16 vCPUs (AMD EPYC).", "Our DFT code, r²SCAN single point with band energies (26 atoms, 45 k-points, bands at 4 k-points): 15 s on 4 vCPUs (AMD EPYC).", "Our DFT code, r²SCAN DFPT Γ-point phonons, permittivity and Born charges with their ground state (26 atoms, 45 k-points, further k-points of its own for the field's response): 1.7 min on 16 vCPUs (AMD EPYC).", "pydefect, finite-size charge corrections, 26 runs: 2 s each on 4 vCPUs, summing to 52 s.", "Its runs, timed or not, include those on the perfect crystal, and any on an element, but not those behind its hull of competing phases."]}}